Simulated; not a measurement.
{"formula": "HfNbAs", "space_group": "Pnma", "property": "electric field gradients and quadrupole couplings", "method": {"name": "r²SCAN", "program": "dft", "known_error": "In our tests on 74 crystals, 83 quadrupole couplings of various elements lay typically 10% from the measured ones, and within 25% four times in five, though small ones can be far off."}, "notes": ["The gradients are for atoms at rest. Vzz is the tensor's principal value of largest size. A coupling is the size of eQVzz/h, for the isotope's tabulated quadrupole moment Q (Stone, IAEA, INDC(NDS)-0833, 2021).", "Spin–orbit coupling is left out, which can move the gradients at and beside Hf. In our tests it moved some heavy elements' by next to nothing, and Bi's in Bi₂Se₃ by over half."], "caution": "Some of these results are doubtful; see the notes after them.", "values": {"sites": {"Hf": {"Vzz_1e21_V_per_m2": 4.89, "asymmetry": 0.69, "isotope": "177Hf", "quadrupole_coupling_size_MHz": 398, "highest_NQR_line_MHz": 81.0}, "Nb": {"Vzz_1e21_V_per_m2": -5.33, "asymmetry": 0.39, "isotope": "93Nb", "quadrupole_coupling_size_MHz": 41.3, "highest_NQR_line_MHz": 6.79}, "As": {"Vzz_1e21_V_per_m2": 5.91, "asymmetry": 0.02, "Vzz_axis": "at 82° to its shortest bond (to Nb)", "isotope": "75As", "quadrupole_coupling_size_MHz": 44.5, "highest_NQR_line_MHz": 22.2}}}, "structure": {"cell": {"a": 7.017, "b": 3.595, "c": 8.523}, "sites": [["Hf", "4c", 0.0411, 0.25, 0.1654], ["Nb", "4c", 0.1371, 0.25, 0.5601], ["As", "4c", 0.2561, 0.25, 0.8561]], "relaxed_in": "r²SCAN", "starting_structure": "a calculated one, made by putting other elements into a structure from the Materials Project or the Crystallography Open Database and relaxing it with the learned potential PET-OMat"}, "ground_state": {"method": "r²SCAN", "program": "dft", "energy_above_hull_meV_per_atom": 0, "magnetic_order": "none"}, "notes_on_the_results": {"notes": ["Among the atoms of As, Vzz lies along 2 different directions.", "By Löwdin's projections, As's p orbital along the axis of Vzz holds 1.22 electrons, and the two across it 1.24 each on average. These counts move charge from anions to cations, so they compare only between sites with like neighbours, and to about 0.03 electron. In our tests an imbalance of under 0.2 electron followed the gradient poorly.", "At Hf and Nb, a coarser mesh of k-points may change the gradient by up to a quarter, or by 0.04 × 10²¹ V/m² where it is small."]}, "run_times": {"this_property": ["r²SCAN single point with electric field gradients (12 atoms, 900 k-points): 27 s on 16 vCPUs (AMD EPYC).", "r²SCAN single point with electric field gradients (12 atoms, 400 k-points): 41 s on 4 vCPUs (AMD EPYC).", "r²SCAN single point (12 atoms, 400 k-points): 58 s on 4 vCPUs (AMD EPYC).", "Together these used 14 vCPU-minutes."]}}